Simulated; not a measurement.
{"formula": "Ti5CrRh4", "space_group": "P4/mmm", "property": "altermagnetism and spin splitting", "method": {"name": "r²SCAN", "program": "dft", "known_error": "Its classing of a given order agreed with a second analysis for all 137 antiferromagnets in our tests, so it is as sure as the calculated order and structure."}, "notes": ["The remaining notes are on the crystal's structure and ground state.", "r²SCAN puts the magnetic metals Cr, Fe and Co too low in energy beside many of their compounds, so one that has been made can seem unstable, most of all where that element is among its competing phases.", "r²SCAN can give a metal moments that are too large, or that the real one lacks, and can choose the wrong order."], "caution": "The crystal's structure or ground state is in some doubt; see the notes after the results.", "values": {"is_altermagnet": false, "largest_spin_moment_within_a_sphere_μB": 1.21}, "structure": {"cell": {"a": 3.094, "c": 15.201}, "sites": [["Ti", "1a", 0, 0, 0], ["Ti", "2g", 0, 0, 0.201], ["Ti", "2g", 0, 0, 0.4053], ["Cr", "1d", 0.5, 0.5, 0.5], ["Rh", "2h", 0.5, 0.5, 0.1004], ["Rh", "2h", 0.5, 0.5, 0.2979]], "relaxed_in": "r²SCAN", "starting_structure": "a calculated one from the Alexandria database"}, "ground_state": {"method": "r²SCAN", "program": "dft", "energy_above_hull_meV_per_atom": 35, "magnetic_order": "antiferromagnetic", "kind_of_order_is_decided_in_this_method": false}, "notes_on_the_results": {"notes": ["In the calculated order, spins are parallel out to 13.84 Å, and opposed in all of the Cr–Cr pairs at 15.20 Å and in none at 15.47 Å. The real crystal's pattern can be another.", "It isn't an altermagnet, since a translation takes one spin's atoms to the other's, which makes the two spins' bands the same at every k-point. None of the orders that were searched is one.", "The remaining notes are on the crystal's structure and ground state.", "The magnetic order is undecided, since the lowest states are too close to rank with confidence."]}}